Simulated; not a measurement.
{"formula": "MgZr5Zn3", "space_group": "P6_3/mcm", "property": "Bader charges", "method": {"name": "r²SCAN, with Bader's analysis of the density", "program": "our DFT code", "known_error": "In our tests on over 100 crystals, our DFT code's and VASP's mean charges of an element differed by 0.01 e in the median, and by about 0.3 e at most, in perchlorates, where our DFT code's match a calculation with all the electrons."}, "notes": ["Sites are numbered by element in the order of the structure's list, and are given only where an element's atoms differ by 0.05 e or more.", "A Bader charge is not an oxidation state: in a salt it's usually smaller, and in an alloy it also counts how the atoms share the space.", "Our own script averages the atoms' charges, and gives any maximum of the density on a bond between two like atoms of a non-metal or metalloid to those atoms.", "Electrons between the atoms, as in an electride, count as an atom's unless the density has a maximum there.", "The remaining notes are on the crystal's structure and ground state.", "r²SCAN can give a metal moments that are too large, or that the real one lacks, and can choose the wrong order."], "structure": {"cell": {"a": 8.339, "c": 5.903}, "sites": [["Mg", "2b", 0, 0, 0], ["Zr", "4d", "1/3", "2/3", 0], ["Zr", "6g", 0.3297, 0, 0.25], ["Zn", "6g", 0.6613, 0, 0.25]], "relaxed_in": "r²SCAN", "starting_structure": "a calculated one from the Alexandria database"}, "values": {"mean_charges_e": {"Mg": 1.38, "Zr": 0.8, "Zn": -1.79}, "charges_of_unlike_sites_e": {"Zr1": 0.61, "Zr2": 0.92}, "mean_basin_volumes_Å3": {"Mg": 7.4, "Zr": 18.7, "Zn": 25.5}}, "ground_state": {"method": "r²SCAN", "program": "our DFT code", "energy_above_hull_meV_per_atom": 25, "magnetic_order": "antiferromagnetic"}, "run_times": {"this_property": ["Our DFT code, r²SCAN single point with Bader charges (18 atoms, 324 k-points, spin-polarised): 80 s on 16 vCPUs (Intel Xeon)."]}}